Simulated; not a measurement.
{"material": "amorphous SiO₂/largely crystalline HfO₂ with an oxide layer of 75% Po and 25% La", "family": "dipole layers between amorphous silica and largely crystalline hafnia", "design": {"dopant": "La", "codopant": "Po", "share": 75}, "added_cations_1e14_per_cm2": {"La": 1.81, "Po": 5.44}, "method": "Learned potentials made this structure. NEP89 quenched the two films, and PET-MAD relaxed them, and then, with every mass set to 25 u, melted the middle of the stack at 5000 K, held it at 3200 K for 4.5 ps, cooled it to 1400 K in 9 ps and then to 100 K, and relaxed it. r²SCAN at 500 eV (PAW, Γ point, dipole correction) then relaxed it for up to 12 steps, towards 0.12 eV/Å. Atoms tagged 0 stayed where the potentials put them, and those tagged 2 moved as one body. The undoped stacks' and crystalline oxides' values were calculated beforehand in the DFT code, with the same PAW files. A threshold shift is the vacuum step of a blank, which is the same stack with a layer of HfO₂, less this stack's.", "check_against_measurements": "This method missed its check: for six elements, differences between mean shifts were 0.32 V off, where 0.25 was allowed and predicting no change gives 0.44. That supports a large change's direction, and not its size. The other quantities are unchecked. No measured shift was compared for Po.", "limits": "There is no silicon channel, gate metal or fixed charge, and the layer was put at the interface by hand. The potentials have no explicit long-range electrostatics. PET-MAD's energies favour large dipoles more than r²SCAN's do, so it probably exaggerates differences between layers. The slab's free faces can set its gap. The melt's height is fixed by an assumed volume for each oxide, which the added thickness mostly repeats.", "note": "This is one small glass. Its step scatters from glass to glass by 0.6 to 1.2 V, depending on the layer, so only the mean of many is a prediction. A state's shares are as the DFT code divides it among the atoms, and another division would give other shares.", "zero_of_the_shifts": "The blank only adds HfO₂ to HfO₂, which should shift nothing, yet its vacuum step lies 0.26 ± 0.05 V from that of the stack with no layer, for an unknown cause. So the zero of these shifts is unsure by about that much, and those from the blank were mostly more negative than the measured ones.", "threshold_shift_of_all_cells_V": {"mean": -0.697, "standard_error": 0.066, "cells": 127, "mean_from_the_stack_with_no_layer": -0.438}, "r2SCAN": {"vacuum_step_hafnia_less_silica_eV": -0.421, "slab_gap_eV": 2.482, "highest_filled_state_shares": {"O": 0.93, "Si": 0.0, "Hf": 0.04, "La": 0.02, "Po": 0.01}, "lowest_empty_state_shares": {"O": 0.46, "Si": 0.04, "Hf": 0.0, "La": 0.0, "Po": 0.5}, "threshold_shift_V": -0.944, "largest_force_left_eV_per_angstrom": 0.119, "dopants": {"La": {"effective_coordination_number": 4.75, "oxygen_bond_angstrom": 2.423, "share_of_its_oxygens_on_Si": 0.27, "share_of_its_oxygens_on_Hf": 0.36}, "Po": {"effective_coordination_number": 3.78, "oxygen_bond_angstrom": 2.082, "share_of_its_oxygens_on_Si": 0.5, "share_of_its_oxygens_on_Hf": 0.27}}, "Si_O_Si_bridges": 39, "oxygens_on_one_Si": 18, "O_O_bonds": 0}, "structure_from_the_learned_potentials": {"cell_angstrom": [10.5, 10.5, 30.0], "elements": "O O O O O Si Si O Si Si Si Si O O O O O O Si O O O Si O Si Si O Si Si O O O O O O Si O O O O Si O O O O Si Si Si O O O Si Si Si O O O O O O O Si O O O Si O O Si Si O O Hf O O O Hf Hf O O O O Hf O O Hf O O Hf O Hf O O O Hf O O O O O Hf Hf O O O O O O O Hf O O O O O O O Hf Hf Hf Hf O O O O O Hf O O Hf Hf O O Hf Hf O O Hf Hf O Hf Hf O O O O O La Po Po O O O Po Po O O Po O La O O O Po O O O", "tags": "00011101110100101100001110110011101000110001010010101100001001111000111112211211212111211122221112222112222221121112112221112222221211211211122111111111111111111111111", "positions_angstrom": [[0.65, 7.372, 8.814], [7.923, 1.244, 9.043], [8.606, 9.774, 6.03], [3.63, 1.287, 17.602], [3.116, 9.666, 10.525], [7.595, 7.014, 10.187], [7.054, 9.508, 6.472], [6.338, 7.805, 10.865], [8.004, 2.84, 9.387], [5.605, 5.799, 17.678], [3.577, 5.791, 7.405], [4.495, 7.478, 15.611], [9.646, 9.429, 8.337], [1.666, 3.479, 5.478], [8.936, 7.908, 10.338], [0.365, 2.667, 7.576], [10.231, 5.146, 12.021], [4.383, 5.666, 10.936], [6.63, 6.561, 7.208], [2.725, 1.775, 7.099], [2.504, 6.864, 6.805], [7.392, 6.573, 8.652], [1.31, 1.633, 13.282], [1.497, 0.992, 11.763], [0.411, 8.501, 16.752], [6.426, 0.661, 8.78], [5.556, 0.826, 10.141], [8.86, 4.442, 11.537], [10.016, 9.482, 6.769], [9.395, 3.806, 5.705], [9.178, 3.321, 10.397], [7.916, 5.665, 11.007], [7.84, 0.935, 16.16], [0.58, 0.2, 6.586], [9.089, 2.833, 17.992], [1.262, 1.297, 7.589], [8.175, 3.65, 8.018], [7.003, 2.709, 5.778], [6.62, 3.194, 10.164], [4.059, 3.157, 10.117], [0.353, 3.848, 6.429], [1.536, 0.612, 9.018], [5.041, 6.431, 7.496], [5.367, 2.266, 12.374], [3.737, 4.37, 6.659], [2.435, 7.397, 13.407], [5.783, 1.675, 6.088], [3.136, 2.977, 6.094], [10.452, 1.25, 14.047], [4.432, 2.27, 5.361], [8.023, 3.84, 12.747], [7.929, 3.869, 6.431], [3.376, 4.635, 10.192], [1.714, 10.457, 10.523], [6.676, 9.743, 8.045], [6.801, 7.912, 6.303], [5.627, 1.62, 7.722], [6.175, 0.134, 5.646], [3.732, 7.797, 12.465], [0.434, 5.36, 7.046], [0.163, 8.031, 6.352], [10.204, 8.505, 9.53], [0.5, 9.358, 10.619], [4.963, 5.821, 19.215], [3.06, 7.384, 14.873], [0.928, 6.899, 7.259], [2.892, 5.455, 8.836], [7.207, 5.324, 6.321], [5.342, 2.362, 10.767], [1.245, 4.663, 12.314], [1.958, 4.431, 10.903], [1.216, 8.422, 13.226], [8.744, 2.612, 19.929], [1.526, 0.156, 22.626], [10.27, 8.262, 24.636], [6.682, 6.472, 21.045], [6.15, 7.844, 19.667], [3.273, 1.573, 23.11], [6.249, 4.353, 17.383], [10.064, 1.355, 21.003], [6.774, 0.203, 24.581], [10.058, 4.07, 20.504], [10.271, 6.822, 23.113], [8.624, 0.36, 19.004], [6.554, 9.531, 20.759], [8.617, 5.764, 20.338], [5.021, 7.936, 22.823], [1.746, 9.372, 16.539], [1.445, 0.55, 20.401], [6.568, 7.112, 17.828], [5.022, 9.409, 24.211], [8.533, 5.408, 22.627], [3.272, 0.204, 24.583], [8.519, 7.934, 22.825], [3.398, 9.846, 17.583], [3.347, 1.075, 20.939], [5.021, 2.785, 19.347], [6.768, 8.262, 24.639], [5.022, 2.687, 22.819], [6.774, 5.452, 24.582], [5.022, 4.159, 24.21], [1.59, 4.844, 20.599], [6.179, 0.816, 18.247], [10.275, 5.453, 24.586], [3.272, 5.454, 24.584], [3.273, 8.264, 24.637], [8.533, 0.156, 22.627], [1.524, 5.406, 22.627], [10.274, 0.202, 24.584], [1.171, 7.867, 19.873], [3.3, 4.005, 21.02], [8.523, 2.685, 22.824], [2.587, 6.725, 20.698], [0.101, 9.344, 20.718], [2.158, 9.549, 19.25], [1.522, 7.934, 22.826], [0.878, 3.36, 16.383], [5.443, 2.48, 17.308], [3.271, 6.824, 23.112], [6.77, 6.823, 23.113], [1.523, 9.409, 24.212], [7.342, 4.064, 20.349], [5.732, 7.252, 14.598], [3.796, 3.465, 16.381], [5.027, 0.16, 22.626], [10.274, 3.012, 24.634], [8.523, 9.408, 24.212], [6.771, 3.013, 24.636], [1.525, 2.685, 22.823], [1.525, 4.158, 24.212], [8.605, 9.826, 20.7], [3.275, 3.012, 24.636], [8.256, 8.028, 19.771], [5.222, 4.387, 20.582], [6.772, 1.575, 23.111], [10.421, 6.596, 20.952], [8.841, 5.629, 18.462], [8.526, 4.158, 24.211], [5.286, 0.627, 20.194], [6.978, 1.52, 20.97], [2.279, 3.068, 17.736], [10.274, 1.571, 23.11], [5.024, 5.409, 22.625], [9.695, 9.551, 16.965], [8.314, 6.157, 14.542], [8.888, 3.114, 15.32], [10.428, 7.476, 15.534], [7.54, 1.846, 13.891], [7.657, 9.899, 17.43], [9.639, 7.948, 13.616], [1.901, 4.727, 18.658], [1.28, 1.804, 18.899], [1.317, 3.291, 13.132], [9.977, 1.755, 16.337], [4.077, 2.966, 14.307], [1.963, 5.854, 13.128], [4.71, 9.295, 19.143], [4.233, 7.803, 10.539], [5.438, 1.77, 15.238], [9.536, 5.138, 16.522], [8.634, 9.557, 13.965], [2.673, 1.377, 14.174], [6.035, 4.146, 14.558], [6.636, 5.722, 13.513], [0.621, 7.479, 18.007], [4.431, 6.237, 16.659], [4.63, 8.913, 16.33]]}, "structure_after_r2SCAN": {"cell_angstrom": [10.5, 10.5, 30.0], "elements": "O O O O O Si Si O Si Si Si Si O O O O O O Si O O O Si O Si Si O Si Si O O O O O O Si O O O O Si O O O O Si Si Si O O O Si Si Si O O O O O O O Si O O O Si O O Si Si O O Hf O O O Hf Hf O O O O Hf O O Hf O O Hf O Hf O O O Hf O O O O O Hf Hf O O O O O O O Hf O O O O O O O Hf Hf Hf Hf O O O O O Hf O O Hf Hf O O Hf Hf O O Hf Hf O Hf Hf O O O O O La Po Po O O O Po Po O O Po O La O O O Po O O O", "tags": "00011101110100101100001110110011101000110001010010101100001001111000111112211211212111211122221112222112222221121112112221112222221211211211122111111111111111111111111", "positions_angstrom": [[0.65, 7.372, 8.814], [7.923, 1.244, 9.043], [8.606, 9.774, 6.03], [3.665, 0.983, 17.651], [3.114, 9.549, 10.418], [7.626, 6.966, 10.203], [7.054, 9.508, 6.472], [6.361, 7.717, 10.902], [8.01, 2.835, 9.385], [5.626, 5.49, 17.684], [3.577, 5.791, 7.405], [4.556, 7.233, 15.647], [9.646, 9.429, 8.337], [1.666, 3.479, 5.478], [8.944, 7.889, 10.332], [0.365, 2.667, 7.576], [10.278, 5.008, 12.104], [4.338, 5.622, 10.944], [6.63, 6.561, 7.208], [2.725, 1.775, 7.099], [2.504, 6.864, 6.805], [7.392, 6.573, 8.652], [1.385, 1.525, 13.272], [1.602, 0.944, 11.733], [0.456, 8.233, 16.782], [6.426, 0.661, 8.78], [5.558, 0.811, 10.14], [8.907, 4.359, 11.548], [10.016, 9.482, 6.769], [9.395, 3.806, 5.705], [9.22, 3.292, 10.359], [8.007, 5.62, 11.009], [7.869, 0.667, 16.168], [0.58, 0.2, 6.586], [9.176, 2.496, 18.018], [1.262, 1.297, 7.589], [8.175, 3.65, 8.018], [7.003, 2.709, 5.778], [6.631, 3.182, 10.169], [4.078, 3.132, 10.082], [0.353, 3.848, 6.429], [1.536, 0.612, 9.018], [5.041, 6.431, 7.496], [5.345, 2.251, 12.373], [3.737, 4.37, 6.659], [2.507, 7.303, 13.424], [5.783, 1.675, 6.088], [3.136, 2.977, 6.094], [10.506, 1.148, 13.984], [4.432, 2.27, 5.361], [8.054, 3.704, 12.713], [7.929, 3.869, 6.431], [3.361, 4.588, 10.173], [1.75, 10.408, 10.496], [6.676, 9.743, 8.045], [6.801, 7.912, 6.303], [5.627, 1.62, 7.722], [6.175, 0.134, 5.646], [3.797, 7.787, 12.496], [0.434, 5.36, 7.046], [0.163, 8.031, 6.352], [10.203, 8.503, 9.533], [0.504, 9.35, 10.618], [4.977, 5.487, 19.214], [3.126, 7.195, 14.887], [0.928, 6.899, 7.259], [2.892, 5.455, 8.836], [7.207, 5.324, 6.321], [5.348, 2.345, 10.777], [1.315, 4.556, 12.311], [1.931, 4.345, 10.847], [1.267, 8.3, 13.257], [8.779, 2.256, 19.954], [1.549, -0.198, 22.657], [10.294, 7.908, 24.667], [6.675, 6.091, 21.062], [6.187, 7.505, 19.712], [3.296, 1.219, 23.141], [6.259, 4.036, 17.409], [10.082, 1.0, 21.029], [6.798, -0.151, 24.612], [10.062, 3.723, 20.542], [10.294, 6.468, 23.144], [8.649, 0.008, 19.013], [6.58, 9.171, 20.818], [8.631, 5.4, 20.381], [5.045, 7.582, 22.854], [1.803, 9.091, 16.601], [1.462, 0.18, 20.443], [6.572, 6.814, 17.84], [5.046, 9.055, 24.242], [8.557, 5.054, 22.658], [3.296, -0.15, 24.614], [8.543, 7.58, 22.856], [3.439, 9.546, 17.67], [3.367, 0.72, 20.965], [5.085, 2.444, 19.407], [6.792, 7.908, 24.67], [5.045, 2.334, 22.85], [6.797, 5.098, 24.613], [5.046, 3.805, 24.241], [1.602, 4.501, 20.642], [6.205, 0.45, 18.269], [10.299, 5.099, 24.617], [3.296, 5.1, 24.615], [3.297, 7.91, 24.668], [8.557, -0.198, 22.658], [1.548, 5.052, 22.658], [10.298, -0.152, 24.615], [1.165, 7.513, 19.896], [3.328, 3.671, 20.981], [8.546, 2.331, 22.855], [2.592, 6.38, 20.707], [0.111, 8.993, 20.747], [2.184, 9.18, 19.307], [1.545, 7.58, 22.857], [0.961, 3.01, 16.384], [5.467, 2.158, 17.405], [3.294, 6.47, 23.143], [6.793, 6.469, 23.144], [1.546, 9.055, 24.243], [7.366, 3.7, 20.374], [5.786, 7.056, 14.62], [3.82, 3.192, 16.494], [5.051, -0.194, 22.657], [10.298, 2.658, 24.665], [8.546, 9.054, 24.243], [6.794, 2.659, 24.666], [1.549, 2.331, 22.853], [1.548, 3.804, 24.242], [8.615, 9.497, 20.734], [3.298, 2.658, 24.667], [8.26, 7.69, 19.795], [5.265, 4.089, 20.621], [6.795, 1.221, 23.142], [10.437, 6.243, 20.979], [8.836, 5.291, 18.499], [8.549, 3.804, 24.242], [5.312, 0.264, 20.266], [7.041, 1.14, 20.991], [2.276, 2.749, 17.807], [10.297, 1.218, 23.141], [5.047, 5.055, 22.656], [9.727, 9.273, 16.947], [8.392, 5.969, 14.609], [8.924, 2.916, 15.369], [10.545, 7.209, 15.539], [7.544, 1.752, 13.954], [7.69, 9.622, 17.418], [9.727, 7.734, 13.677], [1.772, 4.415, 18.671], [1.301, 1.429, 18.922], [1.473, 3.195, 13.136], [9.992, 1.485, 16.33], [4.111, 2.787, 14.432], [2.075, 5.766, 13.049], [4.734, 8.974, 19.214], [4.275, 7.729, 10.589], [5.469, 1.556, 15.257], [9.708, 4.893, 16.628], [8.707, 9.309, 14.053], [2.734, 1.22, 14.158], [6.085, 3.98, 14.595], [6.725, 5.546, 13.586], [0.606, 7.172, 18.014], [4.475, 5.936, 16.627], [4.693, 8.638, 16.422]]}, "run_times": ["melt and quench of 2 cells with the learned potential PET-MAD, 64 runs (167 atoms): 2,121 to 5,614 s each on 4 vCPUs (AMD EPYC, Intel Xeon).", "r²SCAN relaxation, 128 runs (167 atoms): 525 to 2,650 s each on 16 vCPUs (AMD EPYC, Intel Xeon).", "HSE06 single point, 4 runs (167 atoms): 605 to 1,013 s each on 16 vCPUs (AMD EPYC)."]}